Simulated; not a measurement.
{"fragment": "CH3N", "formula": "CH3N", "face": "γ-TiAl(110)", "about": "Part of a network of reactions for the thermal atomic layer deposition of TiAl on itself. The slab was cut from the crystal at rev-vdW-DF2's lattice (a = 2.808, c = 4.064 Å), and is 8.4 Å thick, with its lowest 57% of atoms held and Al outermost. Its indices are those of the usual four-atom cell, whose a is √2 times that one. In rev-vdW-DF2 it had the lowest surface energy, by only 1 to 3%, of 8 endings of 5 low-index faces that aren't polar, each in its smallest cell, at chemical potentials midway between those of the film's equilibria with its two neighbouring solids. In rev-vdW-DF2's tests of this slab with Cl, CO and an adatom, a finer k-mesh than the energies' moved an energy of adsorption by up to 0.02 eV (1.3%), a wider cell (where the site was the same) by 0.02 eV (1.4%), and more held layers by 0.09 eV (6.0%), where the percentages are of those energies' mean size. The film is taken to be this form of the crystal, though it may grow in another, or be amorphous. The clean slab has no moment in rev-vdW-DF2, but r²SCAN+rVV10 has a magnetic state that is 5 meV an atom lower, which isn't used.", "method": "Plane-wave PAW DFT. rev-vdW-DF2 made the structures and vibrations, from starts that learned potentials proposed, and r²SCAN+rVV10, optB88-vdW and RPBE are single points on those structures. optB88-vdW is close kin to rev-vdW-DF2, so their agreement shows little, and RPBE has no dispersion, so it binds large fragments too weakly. A star marks what is adsorbed. Each fragment is alone in its cell on a clean face, where a film that grows is crowded and rough. Energies are electronic, with no zero-point energy unless they say so. The slab is Al48Ti36, with its lowest 48 atoms held, in a cell of 1.37 nm² by 25 Å, with a dipole correction. Its k-mesh is 2×2 shifted for structures and 3×3 for energies, which are extrapolated from a Gaussian smearing of 0.2 eV. Each energy had a search for lower electronic states. rev-vdW-DF2's also tested for a magnet, and the other methods have spin only where it found one. Free molecules and solids were relaxed in rev-vdW-DF2 too, in cells and meshes of their own, and each method has one cutoff for them and the slab. Atoms count as bonded within 1.22 times the sum of their covalent radii plus 0.1 Å, and hollows of different stacking aren't told apart. Wavenumbers are with the slab held still, so by the reduced mass the stretch of a bond to one of its atoms is too low, by up to about half where that atom is much the lighter.", "search": "The learned potential PET-MAD relaxed 40 starts, which were made by docking it at random sites. It then tried 16 changes to the lowest. Another learned potential relaxed 96 more starts. DFT relaxed 2 of the proposed structures.", "known_errors": ["Against 9 binding energies of H, O and small molecules on Ru, Rh and Ir, derived from measurements, the mean absolute error was 0.33 eV (29% of the mean size) in rev-vdW-DF2, 0.49 (43%) in r²SCAN+rVV10, 0.33 (29%) in optB88-vdW and 0.29 (25%) in RPBE. In rev-vdW-DF2, all of them were too strong. RPBE's error is mostly that of NH₃ and two alkanes, which it binds too weakly or not at all. In rev-vdW-DF2, 7 differences between them of over 0.2 eV (0.61 on average) were 25% off, and 100% had the right sign. So rev-vdW-DF2 missed our pass mark (0.2 eV and 25%, with differences under 50% off and 85% right in sign). Trends between faces are barely tested. No measured case had a halogen, a precursor or a large ligand, or was on Mo or a compound.", "A random 75 early fragments were searched again, about three times as hard and from another seed. In rev-vdW-DF2 that found a state over 0.1 eV lower (3% of a mean formation energy) in 6 of them, by at most 0.8 eV. The larger ones among them had had about 50 to 65 starts on PET-MAD, where later ones have 112."], "first_starts_that_became_something_else_on_PET-MAD": {"HCN* + 2 H*": 1}, "formation_energy_eV": {"reaction": "CH4(g) + NH3(g) → CH3N* + 2 H2(g)", "rev-vdW-DF2": -0.09, "r²SCAN+rVV10": 0.03, "optB88-vdW": -0.17, "RPBE": 0.81, "range": "0.98 eV, 356% of their mean size (0.20 eV without RPBE)", "signs": "differ, but only by RPBE's"}, "in_rev-vdW-DF2": {"bonded": "N to 2 Al and 2 Ti", "bonds_to_the_slab_Å": {"N5–Al(s)": [2.08, 2.11], "N5–Ti(s)": [2.1, 2.11]}, "own_bonds_Å": {"C1–H2": 1.11, "C1–H3": 1.1, "C1–H4": 1.1, "C1–N5": 1.49}, "bader_charge_e": -1.52, "bader_charges_e": {"C1": 0.26, "H2": -0.04, "H3": 0.01, "H4": 0.01, "N5": -1.77}, "work_function_eV": {"clean": 4.29, "with_it": 4.04}, "d_band_centre_of_the_bonded_atoms_when_clean_eV": 1.13, "largest_move_of_a_slab_atom_Å": 0.06, "wavenumbers_cm-1": "47 140 186 317 329 363 977 1067 1079 1389 1398 1432 2787 2895 2949", "poses_and_their_eV_above_it_on_the_structures_mesh": [["N to 2 Al and 2 Ti", 0.0], ["N to 2 Al and 1 Ti", 0.12]], "structure_Å": "C1 0.00 0.00 1.79; H2 -1.05 0.05 2.16; H3 0.43 -0.93 2.20; H4 0.51 0.88 2.21; N5 0.06 0.00 0.30; Ti(s) 0.04 -1.41 -1.26; Ti(s) 0.04 1.41 -1.26; Al(s) 2.12 0.00 0.03; Al(s) -2.03 0.01 0.02"}, "run_times": ["a search for a fragment's poses with the learned potential PET-MAD (89 atoms): 180 s on 16 vCPUs (AMD EPYC).", "relaxations with a learned potential, and not DFT (89 atoms): 11 s on one shared H100.", "rev-vdW-DF2 relaxation of a slab, 3 runs (84 to 89 atoms): 24 to 133 s each on 16 vCPUs (AMD EPYC, Intel Xeon).", "rev-vdW-DF2 single point on a slab, with a search for lower electronic states, 3 runs (84 to 89 atoms): 22 to 260 s each on 16 vCPUs (AMD EPYC).", "r²SCAN+rVV10 single point on a slab, with a search for lower electronic states, 2 runs (84 to 89 atoms): 85 to 228 s each on 16 vCPUs (AMD EPYC, Intel Xeon).", "optB88-vdW single point on a slab, with a search for lower electronic states, 2 runs (84 to 89 atoms): 35 to 48 s each on 16 vCPUs (AMD EPYC).", "RPBE single point on a slab, with a search for lower electronic states, 2 runs (84 to 89 atoms): 26 to 35 s each on 16 vCPUs (AMD EPYC).", "rev-vdW-DF2 force constants of an adsorbate by finite differences in the DFT code (89 atoms): 657 s on 16 vCPUs (AMD EPYC)."]}